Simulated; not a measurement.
{"material": "amorphous SiO₂/largely crystalline HfO₂ with an oxide layer of V, at 10.9×10¹⁴ cations/cm²", "family": "thinner and thicker dipole layers between amorphous silica and largely crystalline hafnia", "design": {"dopant": "V", "codopant": null, "share": 50, "cations": 12}, "added_cations_1e14_per_cm2": {"V": 10.88}, "method": "Learned potentials made this structure. NEP89 quenched the two films, and PET-MAD relaxed them, and then, with every mass set to 25 u, melted the middle of the stack at 5000 K, held it at 3200 K for 4.5 ps, cooled it to 1400 K in 9 ps and then to 100 K, and relaxed it. r²SCAN at 500 eV (PAW, Γ point, dipole correction) then relaxed it for up to 12 steps, towards 0.12 eV/Å. Atoms tagged 0 stayed where the potentials put them, and those tagged 2 moved as one body. The undoped stacks' and crystalline oxides' values were calculated beforehand in the DFT code, with the same PAW files. A threshold shift is the vacuum step of a blank, which is the same stack with a layer of HfO₂, less this stack's. Each film's order is measured by the strongest Bragg peak of its outermost 12 cations, which is 1 in a perfect crystal. With only that many atoms, even a glass has a sizeable peak by chance. They are mostly atoms that are held during the melt, so either film can be less ordered nearer the layer. A cell counts only if a chain of bonds to oxygen joins the silica to the hafnia. By our own rule, a bond is within 1.25 times the sum of two covalent radii, or 3.1 Å for Ag, Cd, Hg, Tl, Pb, Bi and Po. This test wasn't applied to the blank's cells, or to those of the check against measurements. The blank's layer has as many cations as this one. What HSE06 adds to the blank is taken from a blank with eight.", "check_against_measurements": "At this dose the method failed its check. With La, Al and Y, mean shifts from the blank were 0.37 V off, where predicting no shift gives 0.29, though the three came out in the measured order. From the stack with no layer, which wasn't the check's zero, they were 0.20 V off. The measured values were interpolated or scaled from other doses, and the other elements and quantities are unchecked at this one. No measured shift was compared for V.", "limits": "There is no silicon channel, gate metal or fixed charge, and the layer was put at the interface by hand. The potentials have no explicit long-range electrostatics. PET-MAD's energies favour large dipoles more than r²SCAN's do, so it probably exaggerates differences between layers. The slab's free faces can set its gap. The melt's height is fixed by an assumed volume for each oxide, which the added thickness mostly repeats.", "zero_of_the_shifts": "The blank only adds HfO₂ to HfO₂, which should shift nothing, yet its vacuum step lies 0.41 ± 0.05 V from that of the stack with no layer, for an unknown cause. So the zero of these shifts is unsure by about that much, and those from the blank were mostly more negative than the measured ones.", "threshold_shift_of_all_cells_V": {"mean": -0.652, "standard_error": 0.079, "cells": 111, "mean_from_the_stack_with_no_layer": -0.259}, "r2SCAN": {"vacuum_step_hafnia_less_silica_eV": -0.983, "slab_gap_eV": 1.412, "highest_filled_state_shares": {"O": 0.95, "Si": 0.0, "Hf": 0.05, "V": 0.0}, "lowest_empty_state_shares": {"O": 0.27, "Si": 0.0, "Hf": 0.0, "V": 0.73}, "threshold_shift_V": -0.891, "largest_force_left_eV_per_angstrom": 0.53, "dopants": {"V": {"effective_coordination_number": 3.89, "oxygen_bond_angstrom": 1.732, "share_of_its_oxygens_on_Si": 0.05, "share_of_its_oxygens_on_Hf": 0.51}}, "strongest_Bragg_peak_of_the_outermost": {"Hf": 1.0, "Si": 0.66}, "fewest_bonds_to_cut_to_part_the_films": 2, "Si_O_Si_bridges": 47, "oxygens_on_one_Si": 2, "O_O_bonds": 0}, "structure_from_the_learned_potentials": {"cell_angstrom": [10.5, 10.5, 32.0], "elements": "O O O O Si O O Si O Si O Si O O O O O Si Si O O Si Si Si O Si O O O Si O O O Si Si O O O Si O Si O O Si O Si O O Si O O O O O Si O O O O O O Si O Si Si O O O Si O O Si O O Hf O O O O O Hf O Hf Hf O O O Hf Hf O Hf Hf O O Hf Hf O O O O O O O O O Hf O O Hf Hf O O O O O O O Hf O O O Hf Hf Hf O Hf Hf O O O Hf O O O Hf O O O Hf O Hf O Hf O O V O O O O O V O O O V O O O V O O V O O O O V V O V V V O O O O O O O V V O O O O", "tags": "111010101100111010101010011111110101000001110000000000011001110011110001112212122212112122222111111122121221212212112121112111222212211221112122111111111111111111111111111111111111111111", "positions_angstrom": [[2.062, 5.992, 11.588], [7.785, 8.373, 9.876], [9.674, 2.251, 12.225], [5.884, 2.443, 5.738], [0.43, 1.439, 11.578], [0.564, 1.267, 5.653], [7.053, 1.629, 12.219], [8.22, 1.629, 8.538], [8.592, 5.942, 9.638], [3.018, 5.806, 10.254], [4.979, 0.571, 7.504], [3.121, 4.092, 7.921], [6.285, 9.519, 11.824], [0.587, 7.923, 12.821], [4.072, 5.033, 18.801], [8.508, 2.124, 5.499], [8.708, 8.938, 12.379], [9.2, 8.319, 6.116], [1.557, 7.86, 9.162], [8.0, 7.351, 5.51], [5.677, 0.897, 10.088], [5.835, 0.018, 8.757], [7.48, 8.418, 11.488], [1.862, 1.843, 9.016], [3.276, 1.653, 5.87], [4.24, 7.96, 9.248], [8.379, 2.063, 10.044], [1.979, 6.298, 9.093], [9.9, 5.797, 11.841], [0.622, 6.825, 11.646], [7.88, 4.153, 11.592], [0.405, 7.784, 10.296], [7.012, 6.582, 7.787], [8.389, 5.656, 11.236], [3.934, 6.487, 6.408], [2.854, 8.73, 9.646], [9.583, 1.3, 7.735], [5.411, 6.386, 5.714], [4.66, 1.943, 6.688], [0.157, 7.94, 5.466], [6.974, 6.236, 6.185], [0.217, 10.344, 11.634], [3.103, 1.842, 10.088], [8.221, 2.557, 11.563], [1.915, 0.639, 7.924], [9.534, 1.0, 6.132], [1.792, 3.168, 8.053], [2.84, 7.321, 5.549], [8.152, 7.243, 8.747], [7.395, 0.229, 8.35], [2.162, 9.77, 5.663], [4.149, 7.168, 7.85], [7.429, 4.682, 5.867], [3.195, 5.057, 6.633], [1.643, 8.293, 6.046], [4.457, 1.136, 12.284], [4.326, 6.795, 10.397], [9.048, 9.944, 5.865], [7.467, 2.858, 7.78], [10.277, 10.052, 14.197], [3.494, 4.494, 9.488], [5.884, 0.625, 11.668], [4.41, 3.12, 7.777], [1.981, 0.748, 6.279], [3.262, 2.098, 11.704], [0.579, 1.814, 10.0], [5.426, 9.003, 9.076], [1.803, 1.794, 12.36], [7.337, 3.072, 6.172], [9.196, 7.953, 7.719], [1.437, 8.235, 7.643], [10.228, 9.309, 12.764], [7.692, 8.315, 22.913], [0.69, 8.482, 22.916], [2.311, 0.338, 26.106], [0.559, 6.737, 26.53], [4.023, 8.389, 15.047], [2.314, 9.585, 24.521], [4.095, 3.108, 22.989], [5.812, 9.592, 24.518], [9.31, 0.34, 26.104], [5.812, 7.065, 24.719], [9.393, 9.125, 22.151], [5.811, 0.342, 26.102], [6.824, 5.839, 22.542], [1.458, 7.086, 19.336], [5.811, 1.815, 24.712], [6.89, 0.578, 20.715], [7.562, 8.179, 25.002], [7.562, 4.297, 26.475], [5.811, 5.592, 26.107], [0.563, 2.925, 25.004], [4.062, 4.296, 26.478], [0.653, 3.054, 22.886], [10.464, 5.731, 19.988], [9.532, 2.237, 21.918], [9.588, 6.813, 21.578], [5.514, 2.024, 21.167], [3.175, 0.573, 22.66], [0.411, 0.42, 22.447], [0.561, 4.295, 26.475], [9.312, 7.06, 24.709], [3.024, 0.838, 15.486], [7.564, 6.739, 26.529], [9.252, 0.414, 16.361], [7.562, 2.929, 25.001], [2.311, 7.058, 24.716], [7.533, 9.048, 17.855], [4.06, 8.177, 25.006], [8.72, 5.407, 22.705], [7.562, 9.547, 26.477], [0.56, 9.544, 26.472], [3.046, 6.475, 16.411], [2.311, 1.808, 24.714], [8.967, 4.577, 18.807], [4.003, 7.962, 22.931], [4.059, 6.738, 26.534], [5.762, 4.009, 22.238], [9.312, 1.811, 24.714], [0.433, 6.01, 16.72], [4.17, 5.178, 21.626], [2.431, 4.02, 22.33], [4.061, 2.928, 25.003], [5.652, 8.693, 19.016], [9.568, 4.276, 21.284], [3.396, 6.403, 20.115], [2.311, 5.588, 26.107], [5.811, 4.343, 24.52], [4.061, 1.488, 26.53], [4.063, 9.546, 26.479], [3.915, 0.767, 20.783], [7.56, 1.489, 26.527], [9.309, 9.588, 24.519], [8.411, 0.499, 22.067], [5.778, 7.876, 22.254], [9.312, 4.338, 24.518], [0.561, 1.486, 26.533], [1.107, 4.046, 19.145], [1.684, 9.072, 19.015], [8.655, 8.388, 15.63], [9.311, 5.591, 26.101], [5.439, 9.787, 21.478], [0.562, 8.174, 25.001], [2.314, 4.337, 24.522], [1.336, 1.998, 17.439], [7.653, 3.683, 19.282], [6.334, 9.902, 15.536], [2.304, 9.602, 20.951], [2.436, 9.754, 13.572], [1.623, 5.462, 14.226], [3.974, 2.574, 17.403], [1.457, 2.441, 19.379], [2.413, 9.858, 17.215], [6.465, 3.465, 17.988], [3.345, 3.542, 14.764], [1.842, 10.0, 22.608], [5.42, 0.183, 19.19], [7.695, 9.177, 20.215], [1.243, 8.364, 15.501], [4.849, 4.058, 17.619], [8.116, 2.154, 20.053], [6.343, 7.192, 14.977], [9.03, 8.702, 18.905], [5.137, 5.062, 16.317], [10.39, 9.1, 17.747], [1.728, 5.521, 21.195], [2.656, 2.631, 20.773], [2.69, 9.5, 15.102], [4.751, 6.775, 15.419], [5.518, 7.808, 17.178], [9.891, 9.557, 15.872], [1.506, 6.552, 15.688], [6.894, 8.572, 16.154], [3.474, 3.686, 12.129], [2.672, 0.835, 19.114], [10.224, 9.252, 20.188], [9.122, 7.076, 18.973], [6.731, 4.473, 20.404], [5.433, 7.191, 20.389], [0.152, 1.817, 20.178], [2.765, 1.163, 17.151], [3.087, 4.61, 13.651], [3.62, 8.314, 19.15], [7.759, 3.244, 22.812], [7.358, 6.801, 11.83], [4.292, 5.908, 13.978]]}, "structure_after_r2SCAN": {"cell_angstrom": [10.5, 10.5, 32.0], "elements": "O O O O Si O O Si O Si O Si O O O O O Si Si O O Si Si Si O Si O O O Si O O O Si Si O O O Si O Si O O Si O Si O O Si O O O O O Si O O O O O O Si O Si Si O O O Si O O Si O O Hf O O O O O Hf O Hf Hf O O O Hf Hf O Hf Hf O O Hf Hf O O O O O O O O O Hf O O Hf Hf O O O O O O O Hf O O O Hf Hf Hf O Hf Hf O O O Hf O O O Hf O O O Hf O Hf O Hf O O V O O O O O V O O O V O O O V O O V O O O O V V O V V V O O O O O O O V V O O O O", "tags": "111010101100111010101010011111110101000001110000000000011001110011110001112212122212112122222111111122121221212212112121112111222212211221112122111111111111111111111111111111111111111111", "positions_angstrom": [[2.081, 5.949, 11.566], [7.815, 8.37, 9.887], [9.701, 2.228, 12.235], [5.884, 2.443, 5.738], [0.475, 1.415, 11.628], [0.564, 1.267, 5.653], [7.073, 1.627, 12.215], [8.22, 1.629, 8.538], [8.602, 5.94, 9.634], [3.033, 5.804, 10.245], [4.979, 0.571, 7.504], [3.121, 4.092, 7.921], [6.363, 9.512, 11.837], [0.69, 7.853, 12.842], [4.765, 4.38, 19.107], [8.508, 2.124, 5.499], [8.78, 8.884, 12.402], [9.2, 8.319, 6.116], [1.568, 7.864, 9.161], [8.0, 7.351, 5.51], [5.697, 0.89, 10.094], [5.835, 0.018, 8.757], [7.537, 8.397, 11.502], [1.862, 1.843, 9.016], [3.276, 1.653, 5.87], [4.251, 7.96, 9.245], [8.408, 2.056, 10.043], [1.993, 6.303, 9.086], [9.929, 5.793, 11.832], [0.671, 6.795, 11.631], [7.922, 4.14, 11.591], [0.429, 7.787, 10.31], [7.012, 6.582, 7.787], [8.42, 5.645, 11.233], [3.934, 6.487, 6.408], [2.867, 8.732, 9.645], [9.583, 1.3, 7.735], [5.411, 6.386, 5.714], [4.66, 1.943, 6.688], [0.157, 7.94, 5.466], [6.974, 6.236, 6.185], [0.306, 10.33, 11.824], [3.121, 1.839, 10.078], [8.253, 2.545, 11.562], [1.915, 0.639, 7.924], [9.534, 1.0, 6.132], [1.792, 3.168, 8.053], [2.84, 7.321, 5.549], [8.152, 7.243, 8.747], [7.395, 0.229, 8.35], [2.162, 9.77, 5.663], [4.149, 7.168, 7.85], [7.429, 4.682, 5.867], [3.195, 5.057, 6.633], [1.643, 8.293, 6.046], [4.475, 1.032, 12.273], [4.34, 6.793, 10.386], [9.048, 9.944, 5.865], [7.467, 2.858, 7.78], [10.37, 9.743, 14.377], [3.491, 4.485, 9.488], [5.924, 0.597, 11.667], [4.41, 3.12, 7.777], [1.981, 0.748, 6.279], [3.323, 2.04, 11.693], [0.606, 1.735, 10.034], [5.439, 9.0, 9.078], [1.861, 1.806, 12.368], [7.337, 3.072, 6.172], [9.196, 7.953, 7.719], [1.437, 8.235, 7.643], [10.292, 9.209, 12.85], [8.478, 7.543, 23.286], [1.515, 7.739, 23.249], [3.11, -0.442, 26.484], [1.358, 5.957, 26.909], [4.493, 7.896, 15.267], [3.114, 8.805, 24.9], [4.892, 2.336, 23.366], [6.611, 8.812, 24.897], [10.109, -0.441, 26.482], [6.611, 6.285, 25.098], [10.158, 8.346, 22.52], [6.61, -0.438, 26.481], [7.588, 5.067, 22.861], [2.134, 6.239, 19.691], [6.61, 1.035, 25.091], [7.705, -0.194, 20.997], [8.362, 7.399, 25.38], [8.361, 3.516, 26.854], [6.61, 4.811, 26.486], [1.362, 2.144, 25.382], [4.862, 3.516, 26.857], [1.447, 2.297, 23.283], [11.178, 4.935, 20.428], [10.356, 1.499, 22.338], [10.373, 6.047, 22.026], [6.344, 1.247, 21.573], [3.996, -0.264, 23.058], [1.219, -0.302, 22.877], [1.36, 3.514, 26.854], [10.111, 6.28, 25.088], [3.907, 0.209, 15.95], [8.364, 5.959, 26.908], [10.317, -0.29, 16.889], [8.361, 2.149, 25.38], [3.11, 6.277, 25.094], [8.15, 8.081, 18.229], [4.859, 7.397, 25.384], [9.473, 4.656, 23.12], [8.361, 8.767, 26.856], [1.359, 8.764, 26.851], [3.455, 6.023, 16.675], [3.111, 1.028, 25.093], [9.769, 3.729, 19.187], [4.796, 7.16, 23.279], [4.858, 5.957, 26.912], [6.554, 3.219, 22.593], [10.112, 1.03, 25.093], [0.855, 5.562, 16.809], [4.951, 4.363, 21.948], [3.233, 3.29, 22.755], [4.86, 2.148, 25.382], [6.265, 7.937, 19.354], [10.328, 3.51, 21.712], [4.122, 5.637, 20.531], [3.11, 4.808, 26.486], [6.61, 3.563, 24.899], [4.86, 0.708, 26.908], [4.862, 8.766, 26.858], [4.741, 0.056, 21.208], [8.359, 0.709, 26.906], [10.108, 8.808, 24.898], [9.239, -0.248, 22.348], [6.562, 7.132, 22.583], [10.111, 3.557, 24.896], [1.36, 0.706, 26.912], [1.951, 3.38, 19.579], [2.252, 8.194, 19.399], [9.218, 7.809, 15.92], [10.11, 4.81, 26.48], [6.187, 9.033, 21.804], [1.361, 7.394, 25.38], [3.113, 3.556, 24.901], [2.0, 1.352, 17.904], [8.356, 2.903, 19.485], [7.021, 9.387, 16.036], [2.975, 9.074, 21.168], [2.912, 9.485, 13.899], [2.07, 5.256, 14.323], [4.599, 2.169, 17.494], [2.256, 1.778, 19.804], [2.934, 9.304, 17.711], [7.15, 2.975, 18.152], [3.59, 3.104, 14.836], [2.608, 9.242, 22.933], [6.178, -0.586, 19.536], [8.427, 8.39, 20.597], [1.698, 8.054, 15.73], [5.508, 3.518, 17.819], [8.764, 1.308, 20.104], [6.841, 6.75, 15.179], [9.676, 7.814, 19.256], [5.646, 4.646, 16.532], [10.972, 8.129, 18.143], [2.484, 4.802, 21.657], [3.379, 1.871, 21.253], [3.286, 9.109, 15.376], [5.298, 6.27, 15.708], [6.01, 7.223, 17.415], [10.532, 8.946, 15.961], [1.98, 6.168, 15.882], [7.488, 7.954, 16.463], [3.656, 3.585, 12.169], [3.792, 0.542, 19.379], [10.939, 8.404, 20.566], [9.758, 6.196, 19.475], [7.521, 3.601, 20.728], [6.146, 6.439, 20.733], [0.916, 1.132, 20.569], [3.42, 0.51, 17.624], [3.474, 4.299, 13.821], [4.251, 7.543, 19.536], [8.542, 2.468, 23.19], [7.397, 6.786, 11.84], [4.79, 5.441, 14.244]]}, "notes_on_the_results": {"note": "This is one small cell. Its step scatters from cell to cell by 0.6 to 1.2 V, depending on the layer, so only the mean of many is a prediction. A state's shares are as the DFT code divides it among the atoms, and another division would give other shares. In 27 of the 111 cells in the mean, cutting 3 bonds or fewer would part the two films. The other 84 have a mean shift of −0.61 ± 0.08 V."}, "run_times": ["melt and quench of 2 cells with the learned potential PET-MAD, 64 runs (186 atoms): 2,496 to 8,073 s each on 4 vCPUs (AMD EPYC, Intel Xeon).", "r²SCAN relaxation, 127 runs (186 atoms): 136 to 1,476 s each on 16 vCPUs (AMD EPYC, Intel Xeon).", "HSE06 single point, 4 runs (186 atoms): 783 to 1,793 s each on 16 vCPUs (AMD EPYC, Intel Xeon)."]}